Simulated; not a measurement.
{"material": "amorphous Ag₁₁Te₈₉", "nominal_atomic_percent": {"Ag": 11.0, "Te": 89.0}, "how_its_cells_were_made": "The learned potential PET-MAD-S 1.6 cooled 6 melts of about 100 atoms (starting temperature 800 to 900 K) at 6.3 to 7.3 K/ps, under 1 GPa and with its pressure corrected to DFT's, to 45% of their starting temperature, and then to 300 K in a few ps. VASP, in r²SCAN+rVV10 without spin, then relaxed each glass's atoms and volume at 0 K. The melts were cooled under a load, which was chosen to bring six trial glasses near their measured densities. So fast a quench leaves more disorder than a real glass has, and the composition may really crystallise or unmix.", "cell": "Number 2 of 6. One cell's values scatter about the glass's.", "atoms_in_the_cell": {"Ag": 10, "Te": 88}, "structure": {"method": "A learned potential's quench, last relaxed in r²SCAN+rVV10 by our DFT code.", "cubic_cell_side_angstrom": 14.896, "positions_angstrom": {"Ag": [[0.77, 13.96, 13.8], [10.16, 14.11, 14.58], [13.79, 8.05, 12.92], [3.31, 10.45, 2.13], [5.67, 10.47, 10.87], [10.04, 2.17, 5.92], [4.06, 6.27, 3.15], [2.37, 10.61, 11.58], [4.55, 1.03, 14.86], [3.76, 11.98, 7.18]], "Te": [[5.31, 11.81, 4.92], [12.34, 9.13, 10.83], [1.19, 5.36, 6.28], [14.28, 13.27, 1.29], [8.66, 4.17, 10.09], [4.42, 8.93, 4.33], [6.87, 1.6, 9.18], [2.02, 1.76, 3.22], [4.68, 2.18, 2.51], [7.48, 0.33, 2.96], [8.41, 9.08, 13.38], [12.54, 5.26, 8.22], [5.58, 13.95, 8.52], [0.17, 4.76, 10.46], [7.97, 7.85, 2.4], [6.31, 5.82, 11.22], [14.57, 5.34, 3.42], [1.51, 14.36, 10.3], [0.66, 11.11, 9.47], [2.02, 6.64, 14.46], [12.86, 3.16, 4.57], [13.14, 1.72, 1.43], [9.93, 3.26, 1.22], [14.34, 5.36, 13.25], [7.58, 8.68, 9.86], [7.64, 13.38, 13.61], [0.68, 9.94, 13.86], [4.54, 3.83, 12.09], [7.25, 3.97, 1.13], [9.43, 0.12, 9.19], [6.33, 7.42, 0.18], [14.05, 0.88, 10.16], [12.33, 13.59, 10.41], [6.8, 14.49, 5.63], [14.03, 11.98, 12.55], [8.72, 11.85, 3.76], [0.33, 2.63, 6.73], [0.65, 11.53, 4.87], [13.16, 14.53, 6.92], [3.64, 9.64, 8.6], [6.88, 5.31, 3.51], [10.31, 10.33, 7.74], [10.5, 14.24, 6.11], [10.33, 4.3, 4.04], [1.73, 13.83, 7.48], [1.76, 6.93, 9.86], [4.41, 12.81, 11.59], [4.88, 5.46, 8.49], [4.98, 9.95, 14.85], [4.26, 8.71, 12.44], [5.89, 8.26, 7.62], [3.68, 13.17, 3.19], [11.39, 8.93, 3.15], [13.16, 8.25, 5.23], [2.85, 1.35, 6.5], [8.92, 9.57, 5.5], [11.86, 4.07, 12.44], [11.99, 11.92, 14.53], [10.38, 0.43, 2.2], [8.89, 10.55, 1.18], [12.87, 8.24, 0.93], [3.88, 2.83, 9.54], [3.42, 12.48, 14.13], [10.39, 10.87, 12.19], [10.52, 6.28, 6.48], [10.64, 0.51, 11.96], [0.49, 10.75, 2.0], [14.16, 14.17, 4.33], [7.18, 2.46, 6.43], [3.7, 4.7, 0.82], [8.03, 5.39, 7.33], [5.69, 13.44, 0.99], [2.11, 1.46, 13.59], [11.51, 12.89, 3.69], [7.32, 11.84, 9.17], [11.0, 2.64, 8.62], [12.77, 5.5, 1.16], [1.79, 8.66, 5.25], [12.97, 1.61, 13.54], [1.14, 2.98, 0.86], [12.84, 10.72, 6.5], [3.82, 4.79, 5.77], [9.98, 6.73, 13.42], [1.59, 7.6, 2.44], [8.73, 2.73, 12.84], [6.5, 0.91, 12.72], [10.77, 6.6, 10.73], [14.64, 8.51, 8.75]]}}, "density": {"method": "The volume that VASP's r²SCAN+rVV10 gave after the learned potential's quench.", "known_error": "It was about 4% under the measured density in 32 chalcogenide glasses and films.", "g_per_cm3": 6.18}, "thermal_conductivity": {"method": "Calculated by the harmonic theory of Allen and Feldman, in r²SCAN+rVV10 without spin, by our plane-wave PAW DFT code. That relaxed the cell's atoms again at its volume, to 0.003 eV/Å, and found its force constants by perturbation theory, at 420 eV and Γ. They were interpolated to 4×4×4 wavevectors. The long-ranged forces of the Born charges are left out in this cell, where the filled and empty levels at that k-point, which may be a defect's, lie within 0.5 eV, and the levels there are smeared by 0.05 eV. A mode's diffusivity sums its couplings to the others by the heat flux, and we gave that sum's delta function a Gaussian's standard deviation of 0.26 meV, which is four spacings of the lower half of the modes. The modes have Bose–Einstein statistics, and the structure is frozen at every temperature. Anharmonicity, the long free paths of sound waves, any electrons' heat and a film's interfaces are left out.", "known_error": "It usually reads low, and it failed its check on changes. For about 35 chalcogenide glasses and films at room temperature, it gave a median of about 0.75 of the measured value, and 0.6 to 1.15 for eight in ten. Most bulk selenides read about 0.7, as did Ge₂Sb₂Te₅, the best-measured film, while one laboratory's films and two Te-rich glasses mostly read high. It followed the changes among bulk Ge–Ga–Se glasses, but among like tellurides it did worse than assuming none. Other temperatures are unchecked, and many such glasses soften or crystallise below 600 K.", "at_300_k_w_per_m_k": 0.155, "along_x_y_and_z_at_300_k_w_per_m_k": [0.163, 0.146, 0.156], "by_temperature_w_per_m_k": {"100 K": 0.146, "150 K": 0.151, "200 K": 0.153, "250 K": 0.154, "300 K": 0.155, "400 K": 0.155, "500 K": 0.156, "600 K": 0.156}}, "run_times": ["r²SCAN+rVV10 relaxation, perturbation theory and Allen–Feldman sums in our DFT code (98 atoms): 4,723 s on 16 vCPUs (AMD EPYC)."]}